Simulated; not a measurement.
{"formula": "CuGaSnSe4", "space_group": "I-4", "property": "dielectric response", "method": {"name": "r²SCAN perturbation theory for the field, and r²SCAN+rVV10 finite displacements for the vibrations, at 0 K", "program": "dft", "known_error": "In our tests against measurements, in r²SCAN, electronic permittivities over 5, in transition metals' compounds, were typically 16% too high (12 crystals), and static ones under 20 in those compounds were 13% off (10, mostly measured at room temperature)."}, "notes": ["In our tests on crystals that have gaps under 1.5 eV and no Pb or Bi, the electronic permittivity was up to 40% off.", "Our six compounds of Cu had electronic permittivities 15 to 38% too high.", "The indices and the reflectance, at normal incidence, hold well below the gap and above the vibrations, and the polarisability is by Clausius and Mossotti's relation. A single permittivity is a mean over directions, and the single index and the reflectance follow from the mean electronic permittivity. The principal indices are listed lowest first, and the birefringence is their spread.", "Tensors have x along a and y in the plane of a and b, and a Born tensor is that of the atom at its site's listed position, with a row for each direction of the field.", "The listed frequencies are harmonic, at Γ and transverse, with each degenerate set given once. Stability away from Γ wasn't calculated.", "The static permittivity is for a cell that keeps its shape, so it leaves out any part from a piezoelectric strain.", "The values leave out spin–orbit coupling.", "The remaining notes are on the crystal's structure and ground state.", "r²SCAN+rVV10 puts Cu's and Ag's filled d levels too high, so such a compound's gap is typically 0.6 to 1.1 eV too narrow, and can close."], "caution": "Some of these results are doubtful; see the notes after them.", "structure": {"cell": {"a": 5.562, "c": 11.108}, "sites": [["Cu", "2a", 0, 0, 0], ["Ga", "2b", 0, 0, 0.5], ["Sn", "2c", 0, 0.5, 0.25], ["Se", "8g", 0.2249, 0.2737, 0.8746]], "relaxed_in": "r²SCAN+rVV10", "starting_structure": "a calculated one from the Materials Project"}, "values": {"static_permittivity": 11.7, "electronic_permittivity": 9.17, "ionic_permittivity": 2.55, "refractive_index": 3.03, "principal_refractive_indices": [3.013, 3.013, 3.059], "birefringence": 0.045, "reflectance_below_the_gap": 0.254, "electronic_polarisability_Å3_per_formula_unit": 30.0, "static_permittivity_tensor": [[11.2, 0, 0], [0, 11.2, 0], [0, 0, 12.7]], "electronic_permittivity_tensor": [[9.08, 0, 0], [0, 9.08, 0], [0, 0, 9.36]], "born_charges_e": [{"site": "Cu", "mean": 0.76, "tensor": [[0.84, -0.29, 0], [0.29, 0.84, 0], [0, 0, 0.58]]}, {"site": "Ga", "mean": 2.66, "tensor": [[2.64, -0.95, 0], [0.95, 2.64, 0], [0, 0, 2.71]]}, {"site": "Sn", "mean": 3.08, "tensor": [[2.8, 0.27, 0], [-0.27, 2.8, 0], [0, 0, 3.64]]}, {"site": "Se", "mean": -1.62, "tensor": [[-1.2, 0.08, -0.08], [-0.4, -1.94, -0.78], [0.01, -0.74, -1.73]]}], "infrared_active_frequencies_cm-1": [69, 85, 92, 119, 166, 180, 220, 228, 239, 246], "permittivity_that_each_adds": [0.07, 0.2, 0.04, 0.22, 0.25, 0.11, 0.38, 0.78, 0.3, 0.2], "other_optical_frequencies_cm-1": [139, 180, 197], "highest_polar_longitudinal_frequency_cm-1": 258}, "ground_state": {"method": "r²SCAN+rVV10", "program": "dft", "energy_above_hull_meV_per_atom": 12, "magnetic_order": "none"}, "notes_on_the_results": {"notes": ["The least direct gap is only 0.78 eV in r²SCAN+rVV10, whose gaps are usually too narrow, so the electronic permittivity and the figures that grow with it may be too large. In our tests r²SCAN's ε∞ was 7% above measurement in GaAs, but 29% in Cu₂O, whose band edge has d states.", "Of the 2.55 that the ions add to the mean permittivity, 0.78 comes from the vibration at 228 cm⁻¹ (kinetic energy 57% Se, 30% Sn and 13% Ga), 0.38 from that at 220 cm⁻¹ (65% Se and 35% Sn) and 0.30 from that at 239 cm⁻¹ (45% Ga, 41% Se and 14% Sn). The lowest vibration that adds 0.1 or more is at 85 cm⁻¹ (41% Cu, 33% Se and 18% Ga), and adds 0.20. The polar vibrations' mean frequency, weighted by what each adds and taken over inverse squares, is 164 cm⁻¹. That leaves out those under 85 cm⁻¹, which together add only 0.07.", "The lowest optical vibration's kinetic energy is 49% Se, 32% Cu and 16% Sn, and the highest one's 52% Ga and 46% Se."]}, "run_times": {"this_property": ["r²SCAN+rVV10 finite-difference Γ-point phonons with their ground state (7 atoms, 245 k-points): 2.6 min on 16 vCPUs (Intel Xeon).", "r²SCAN DFPT permittivity and Born charges with their ground state (7 atoms, 245 k-points, 980-point k-mesh for the density and further k-points of its own for the field's response): 62 s on 16 vCPUs (AMD EPYC).", "Together these used 59 vCPU-minutes."]}}